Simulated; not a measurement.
{"formula": "InCl3", "space_group": "C2/m", "property": "relaxed structure and ground state", "method": {"name": "r²SCAN", "program": "ABINIT 10.8.3", "in_general": "The crystal is relaxed with density functional theory in ABINIT, a plane-wave PAW code, using r²SCAN, a meta-GGA functional, with spin. DFT starts from a learned potential's guess (PET-MAD or PET-OMat) where that lies near the starting structure, and from the starting structure too where the guess goes far. A few collinear magnetic orders are tried wherever a moment survives, and the relaxation keeps the starting symmetry unless such an order lowers it. All this is at 0 K, for perfectly ordered crystals, without zero-point energy, spin–orbit coupling, a Hubbard U or long-range dispersion forces. ABINIT's PAW files are the JTH set, which was made with PBE."}, "structure": {"cell": {"a": 6.492, "b": 11.229, "c": 6.554, "beta": 108.37}, "sites": [["In", "4g", 0, 0.1666, 0], ["Cl", "4i", 0.2148, 0, 0.2335], ["Cl", "8j", 0.2477, 0.1785, 0.7685]], "relaxed_in": "r²SCAN", "starting_structure": "a calculated one from the Materials Cloud three-dimensional crystals database, as copied in the data set Massive Atomic Diversity", "before_relaxation": {"space_group": "C2/m", "cell": {"a": 6.454, "b": 11.174, "c": 6.597, "beta": 108.52}, "sites": [["In", "4g", 0, 0.1666, 0], ["Cl", "4i", 0.2167, 0, 0.2319], ["Cl", "8j", 0.2466, 0.1786, 0.7694]]}}, "values": {"volume_Å3_per_atom": 28.34, "density_g_per_cm3": 3.24, "formation_energy_eV_per_atom": -1.391, "band_gap_eV": 4.18, "least_direct_gap_eV": 4.29, "magnetic_order": "none"}, "notes_on_the_results": {"notes": ["Relaxed InCl₃: space group C2/m, 8 atoms in the primitive cell, 28.34 Å³ per atom, 3.24 g/cm³", "Neighbours: In has 6 Cl at 2.54 Å [InCl₆ octahedron, angles 85 to 94°]. Cl1 has 2 In at 2.54 Å (95° apart). Cl2 has 2 In at 2.54 Å (95° apart). The shortest In–In distance is 3.74 Å.", "The strongest bonds, judged by their lengths, form layers, and the shortest contact between those is Cl–Cl at 3.88 Å.", "Formation energy: −1.391 eV per atom, from fcc In (space group Fm-3m) and Cl₂ molecules.", "Magnetism: no moments survive from a start with parallel spins.", "Band gap (r²SCAN): 4.18 eV, indirect, from the zone-boundary point k = (0, 1, 0) to Γ. The least direct gap is 4.29 eV, at Γ. Here k is in the reciprocal axes of the conventional cell."]}, "run_times": {"this_calculation": ["ABINIT, r²SCAN single point (8 atoms, 3×3×3 k-mesh, spin-polarised, light settings): 1.9 min on 16 vCPUs (Intel Xeon).", "The learned potential PET-OMat, finite-difference Hessian to precondition DFT's relaxation, 2 runs (8 atoms): 13 to 14 s each on 4 vCPUs (Intel Xeon).", "ABINIT, r²SCAN relaxation, 2 runs (8 atoms): 6.1 min (3×3×3 k-mesh, 5 steps) and 6.5 min (100 k-points, 3 steps) on 16 vCPUs (Intel Xeon).", "ABINIT, r²SCAN single point with band energies (8 atoms, 36 k-points, bands at 128 k-points): 2.5 min on 16 vCPUs (Intel Xeon).", "Together these used 4.6 vCPU-hours."]}}